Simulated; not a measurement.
{"stack_from_the_bottom_up": "Ru(0001) | 6 atomic planes of O-terminated RuO2(100) | Ru(0001)", "subject": "The electrical resistance and the adhesion of a thin crystalline layer between two conductors, as at the floor of a via in a chip's wiring.", "series": ["Films of O-terminated RuO2(100) between two crystals of Ru(0001) (what changes is the film's thickness)", "Liners between two crystals of Ru(0001) (what changes is the liner, which is one sheet, a film of about 1 nm, or a few such films)"], "method": {"structure": "Plane-wave PAW r²SCAN in our DFT code, at 0 K, with a smooth cutoff centred on 540 eV and no spin–orbit coupling. The slab has 150 atoms and 74 Å², with vacuum beyond it and a dipole correction. Its crystals share one plane lattice, at which each bulk was relaxed along the normal. Each lead's outer planes keep that bulk's spacing, and the upper ones move as one block. The rest was relaxed with 10 k-points in the plane and 0.2 eV of Gaussian smearing, without spin.", "search": "The learned potentials PET-MAD-XS and PET-MAD proposed forms, in 585 relaxations and short anneals. Those varied each crystal's translation and twin, and the number of each lead's atoms at its face (by whole formula units), which come from or go to its bulk. 2 of 2 independent searches ended within 0.01 J/m² of PET-MAD's lowest. r²SCAN relaxed 6 forms, and the lowest that kept both leads' crystals whole is given. The faces, their terminations and orientation, and the repeat were chosen, and not searched. The interfaces were kept sharp, so mixing and reaction weren't tried.", "resistance": "Landauer transmission at zero bias between two semi-infinite perfect crystals, from plane-wave PAW DFT in our DFT code, in r²SCAN, PBEsol and LAK (the meta-GGA of Lebeda, Aschebrock and Kümmel), all on one structure. The junction's potential comes from a slab of 282 atoms, with about 15 Å or more of each crystal, k-points that span 38 Å or more, a Gaussian smearing of 0.1 eV and no search for lower electronic states. Each crystal's potential comes from a bulk run of its own. The plane waves fade out smoothly around 540 eV in r²SCAN, 510 eV in PBEsol and 570 eV in LAK. The conductance per area, G, is averaged over the electrons' energies at 300 K, with the atoms at rest, and is summed over 62 inequivalent k-points in r²SCAN, on a fixed mesh of 20×6. With G₁ and G₂ the perfect crystals' ballistic conductances, the specific resistance is 1/G − (1/G₁ + 1/G₂)/2, a formula that takes the arriving electrons' directions to be randomised. 1 fΩ m² is 10⁻¹⁵ Ω m².", "adhesion": "The work of adhesion parts two materials. A bare lead is left with a perfect, pure face, for which any atoms come from or go to its bulk, and a film stays on its other side. The stack has the same layers from both ends, so only its upper side was parted. Each half keeps the stack's plane lattice, and was shaken and relaxed by r²SCAN, with no search for reconstructions. The energies are single points with 24 k-points and 0.15 eV of smearing, extrapolated to none, each with a search for lower electronic states, which tries other magnetic orders in r²SCAN only. PBEsol and RPBE use r²SCAN's structures, scaled evenly to their own mean volume of the two leads."}, "checks_and_errors": {"resistance": "This method missed its lab check. On sharp joins of 27 pairs of elemental metals, the main method differed from the resistances measured in cold, mostly sputtered multilayers by a factor of 1.8 on average, with 16 too high, and several off by over threefold. A magnet counted by a quarter of the sum of its two spins' resistances. Without the 4 pairs that mix most in those samples the mean factor was 1.6. Where two pairs' measurements differ by over 75%, it ordered them rightly 83% of the time. Through a layer of h-BN it was many orders of magnitude under the one measurement, whose transferred sheet may not have been in clean contact. We found no usable measurement for a conducting liner, a residue or a compound's join. As a second code, SIESTA with TBtrans repeated 88 of our smaller junctions in PBEsol, on the same structures and by the same formula. Of those, 53 had a liner or residue, and 81 were drawn at random. It gave no result on 2 more. It hadn't finished 2 more. Our DFT code's whole resistance differed from SIESTA's by a median 1.9%, and by at most 17%.", "adhesion": "Works of adhesion missed our lab check, on 12 similar pairs, nearly all with Cu. Clean cells at 0 K differed from the measurements, most of which were made hot, by 99% of their size on average (10 too high).", "our_tests_of_these_stacks": "In 12 stacks, longer leads with refined k-points moved the resistance by under 4%, but by 9% through graphene. In eight, denser k-points moved the work by under 1%. Relaxing 4 Å more of each lead moved the work by up to 3%, and the resistance by up to 4% in six joins and by 5, 9 and 21% through three crystalline films. In 11 such stacks drawn at random, a search of twice the effort from another seed found a form over 0.01 J/m² lower once, by 0.08 J/m². The match matters more: Mo(001) | TiN(001) | Mo(001) had about three times the resistance and twice the adhesion with Mo[100] along TiN[110], atom for atom, as with their cube axes aligned, at 8:9 cells.", "limits": "The film has no vacancies or grain boundaries, and its atoms are at rest, so it lacks a real film's own resistivity, and its resistance needn't rise with its thickness. A real liner is often amorphous, off its formula or oxidised. A small repeat has no widely spaced misfit dislocations, and fixes the crystals' orientation and strain."}, "layers_in_r²SCAN": {"lower Ru": {"crystal": "hcp", "surface_cells": 12, "principal_strains_in_the_plane_percent": [-1.4, -1.5], "strain_along_the_normal_percent": 0.8}, "RuO2": {"crystal": "rutile", "surface_cells": 5, "principal_strains_in_the_plane_percent": [3.0, 3.0], "height_from_its_lowest_atom_to_its_highest_A": 4.1, "mean_and_largest_distance_of_an_atom_from_its_crystal's_site_A": [0.39, 2.02], "least_angle_between_its_closest_rows_of_metal_atoms_and_those_of_the_crystal_below_deg": 0}, "upper Ru": {"crystal": "hcp", "surface_cells": 12, "principal_strains_in_the_plane_percent": [-1.4, -1.5], "strain_along_the_normal_percent": 0.8, "least_angle_between_its_closest_rows_of_metal_atoms_and_those_of_the_crystal_below_deg": 0}, "atoms_added_to_the_lower_and_the_upper_lead's_perfect_face": [0, 0]}, "resistance": {"by_method": {"r²SCAN": {"specific_resistance_fOhm_m2": 1.81, "conductance_per_fOhm_m2": 0.4174, "perfect_crystal's_ballistic_conductance_per_fOhm_m2": 1.71, "percent_of_channels_reflected": 75.6, "change_in_the_resistance_on_every_other_k_point_percent": 0.2}, "PBEsol": {"specific_resistance_fOhm_m2": 1.78, "conductance_per_fOhm_m2": 0.4228, "perfect_crystal's_ballistic_conductance_per_fOhm_m2": 1.7, "percent_of_channels_reflected": 75.1, "change_in_the_resistance_on_every_other_k_point_percent": 0.1}, "LAK": {"specific_resistance_fOhm_m2": 1.87, "conductance_per_fOhm_m2": 0.4075, "perfect_crystal's_ballistic_conductance_per_fOhm_m2": 1.72, "percent_of_channels_reflected": 76.3, "change_in_the_resistance_on_every_other_k_point_percent": 0.1}}, "range_across_methods_as_percent_of_their_mean": 5.3, "what_it_adds_to_a_via_of_10_by_10_nm_in_r²SCAN_ohm": 18.1}, "adhesion": {"RuO2 | upper Ru": {"work_of_adhesion_J_m2": {"r²SCAN": 2.44, "PBEsol": 2.52, "RPBE": 1.44}, "work_functions_of_the_parted_faces_in_r²SCAN_eV": {"lower half": 5.68, "upper half": 5.02}}}, "other_low_forms": [{"r²SCAN_energy_over_the_given_form_J_m2": 0.008, "r²SCAN_specific_resistance_fOhm_m2": 1.74}], "bonds_and_charges_in_r²SCAN": {"lower Ru | RuO2": {"spacing_of_the_two_first_layers_A": 1.6, "their_ranges_of_heights_A": [0.19, 0.25], "pairs_of_the_two_materials": {"Ru-O": {"shortest_A": 2.03, "within_2.53_A": {"per_nm2": 14.9, "mean_A": 2.11}}, "Ru-Ru": {"shortest_A": 2.52, "within_3.48_A": {"per_nm2": 19.0, "mean_A": 3.02}}}, "atoms_at_the_interface": {"lower Ru": {"Ru": {"atoms": 12, "mean_bader_charge_e": 0.19}}, "RuO2": {"O": {"atoms": 5, "mean_bader_charge_e": -0.98}}}}, "RuO2 | upper Ru": {"spacing_of_the_two_first_layers_A": 1.6, "their_ranges_of_heights_A": [0.25, 0.19], "pairs_of_the_two_materials": {"O-Ru": {"shortest_A": 2.03, "within_2.53_A": {"per_nm2": 14.9, "mean_A": 2.11}}, "Ru-Ru": {"shortest_A": 2.52, "within_3.48_A": {"per_nm2": 19.0, "mean_A": 3.02}}}, "atoms_at_the_interface": {"RuO2": {"O": {"atoms": 5, "mean_bader_charge_e": -0.98}}, "upper Ru": {"Ru": {"atoms": 12, "mean_bader_charge_e": 0.19}}}}, "the leads' deeper relaxed planes": {"lower Ru": {"Ru": {"atoms": 24, "mean_bader_charge_e": 0.01}}, "upper Ru": {"Ru": {"atoms": 24, "mean_bader_charge_e": 0.01}}}, "net_bader_charge_e_per_nm2": {"lower Ru": 3.4, "RuO2": -6.9, "upper Ru": 3.4}}, "notes": ["The RuO2 is partly rebuilt, with its atoms 0.4 Å from its crystal's sites on average, and up to 2.0 Å.", "r²SCAN found moments of up to 1.1 μB in the lower half, counting the slab's far faces.", "RPBE found moments of up to 0.3 μB in the lower half, counting the slab's far faces."], "structure": {"about": "The relaxed slab. Its first 24 atoms and its next 24 are perfect crystal, which the lower and the upper lead continue.", "cell_A": [[4.6161, 0.0, 0.0], [0.0, 15.9942, 0.0], [0.0, 0.0, 38.0]], "atoms_A": [["Ru", 1.418, 2.798, 8.648], ["Ru", 3.726, 4.131, 8.648], ["Ru", 1.418, 5.464, 8.648], ["Ru", 3.726, 6.797, 8.648], ["Ru", 1.418, 8.13, 8.648], ["Ru", 3.726, 9.463, 8.648], ["Ru", 1.418, 10.796, 8.648], ["Ru", 3.726, 12.128, 8.648], ["Ru", 1.418, 13.461, 8.648], ["Ru", 3.726, 14.794, 8.648], ["Ru", 1.418, 0.133, 8.648], ["Ru", 3.726, 1.466, 8.648], ["Ru", 0.649, 1.466, 6.5], ["Ru", 2.957, 2.798, 6.5], ["Ru", 0.649, 4.131, 6.5], ["Ru", 2.957, 5.464, 6.5], ["Ru", 0.649, 6.797, 6.5], ["Ru", 2.957, 8.13, 6.5], ["Ru", 0.649, 9.463, 6.5], ["Ru", 2.957, 10.796, 6.5], ["Ru", 0.649, 12.128, 6.5], ["Ru", 2.957, 13.461, 6.5], ["Ru", 0.649, 14.794, 6.5], ["Ru", 2.957, 0.133, 6.5], ["Ru", 3.722, 15.1, 28.471], ["Ru", 1.414, 13.767, 28.471], ["Ru", 3.722, 12.435, 28.471], ["Ru", 1.414, 11.102, 28.471], ["Ru", 3.722, 9.769, 28.471], ["Ru", 1.414, 8.436, 28.471], ["Ru", 3.722, 7.103, 28.471], ["Ru", 1.414, 5.77, 28.471], ["Ru", 3.722, 4.437, 28.471], ["Ru", 1.414, 3.105, 28.471], ["Ru", 3.722, 1.772, 28.471], ["Ru", 1.414, 0.439, 28.471], ["Ru", 2.952, 13.767, 30.619], ["Ru", 0.644, 12.435, 30.619], ["Ru", 2.952, 11.102, 30.619], ["Ru", 0.644, 9.769, 30.619], ["Ru", 2.952, 8.436, 30.619], ["Ru", 0.644, 7.103, 30.619], ["Ru", 2.952, 5.77, 30.619], ["Ru", 0.644, 4.437, 30.619], ["Ru", 2.952, 3.105, 30.619], ["Ru", 0.644, 1.772, 30.619], ["Ru", 2.952, 0.439, 30.619], ["Ru", 0.644, 15.1, 30.619], ["O", 1.519, 13.495, 16.507], ["O", 1.679, 10.169, 16.713], ["O", 1.998, 7.127, 16.676], ["O", 1.979, 3.841, 16.672], ["O", 1.693, 0.784, 16.759], ["Ru", 0.612, 11.78, 17.518], ["Ru", 0.712, 8.521, 17.479], ["Ru", 3.145, 5.511, 17.46], ["Ru", 0.714, 2.471, 17.521], ["Ru", 0.616, 15.192, 17.571], ["O", 4.284, 13.491, 18.207], ["O", 4.293, 10.176, 18.127], ["O", 4.203, 7.006, 18.13], ["O", 4.225, 3.936, 18.089], ["O", 4.32, 0.774, 18.251], ["O", 2.012, 11.793, 18.866], ["O", 1.918, 8.632, 19.03], ["O", 1.894, 5.561, 18.989], ["O", 1.983, 2.391, 18.992], ["O", 1.976, 15.071, 18.909], ["Ru", 2.924, 13.369, 19.546], ["Ru", 3.024, 10.095, 19.596], ["Ru", 0.837, 7.056, 19.659], ["Ru", 3.017, 4.046, 19.639], ["Ru", 2.919, 0.787, 19.599], ["O", 4.0, 11.784, 20.358], ["O", 4.286, 8.725, 20.446], ["O", 4.303, 5.441, 20.443], ["O", 3.985, 2.398, 20.406], ["O", 3.825, 15.061, 20.61], ["Ru", 2.896, 13.771, 22.057], ["Ru", 0.638, 12.409, 22.038], ["Ru", 2.959, 11.124, 21.988], ["Ru", 0.693, 9.724, 22.071], ["Ru", 3.02, 8.437, 22.003], ["Ru", 0.747, 7.102, 22.18], ["Ru", 3.018, 5.768, 22.002], ["Ru", 0.7, 4.476, 22.076], ["Ru", 2.956, 3.076, 22.033], ["Ru", 0.64, 1.796, 22.056], ["Ru", 2.9, 0.423, 22.089], ["Ru", 0.656, 15.102, 22.069], ["Ru", 3.738, 15.096, 24.227], ["Ru", 1.416, 13.761, 24.142], ["Ru", 3.727, 12.449, 24.176], ["Ru", 1.419, 11.111, 24.138], ["Ru", 3.717, 9.777, 24.126], ["Ru", 1.428, 8.452, 24.184], ["Ru", 3.708, 7.106, 24.191], ["Ru", 1.428, 5.756, 24.181], ["Ru", 3.722, 4.433, 24.134], ["Ru", 1.416, 3.096, 24.153], ["Ru", 3.732, 1.753, 24.196], ["Ru", 1.416, 0.444, 24.155], ["Ru", 2.936, 13.764, 26.319], ["Ru", 0.647, 12.435, 26.348], ["Ru", 2.944, 11.107, 26.302], ["Ru", 0.651, 9.782, 26.326], ["Ru", 2.955, 8.444, 26.312], ["Ru", 0.647, 7.105, 26.337], ["Ru", 2.955, 5.762, 26.314], ["Ru", 0.649, 4.428, 26.331], ["Ru", 2.944, 3.1, 26.31], ["Ru", 0.646, 1.772, 26.353], ["Ru", 2.935, 0.436, 26.324], ["Ru", 0.645, 15.101, 26.35], ["Ru", 0.597, 12.137, 15.026], ["Ru", 2.952, 10.772, 15.062], ["Ru", 0.654, 9.488, 15.084], ["Ru", 3.012, 8.09, 15.043], ["Ru", 0.713, 6.796, 15.117], ["Ru", 3.06, 5.463, 14.938], ["Ru", 0.717, 4.128, 15.114], ["Ru", 3.007, 2.842, 15.048], ["Ru", 0.654, 1.441, 15.129], ["Ru", 2.951, 0.158, 15.081], ["Ru", 0.593, 14.783, 15.062], ["Ru", 2.967, 13.462, 15.049], ["Ru", 1.434, 13.463, 12.891], ["Ru", 3.728, 12.125, 12.963], ["Ru", 1.428, 10.812, 12.921], ["Ru", 3.728, 9.471, 12.966], ["Ru", 1.418, 8.133, 12.984], ["Ru", 3.741, 6.81, 12.939], ["Ru", 1.404, 5.461, 12.927], ["Ru", 3.74, 4.114, 12.933], ["Ru", 1.415, 2.789, 12.993], ["Ru", 3.731, 1.456, 12.981], ["Ru", 1.424, 0.117, 12.944], ["Ru", 3.729, 14.802, 12.977], ["Ru", 0.632, 12.13, 10.794], ["Ru", 2.959, 10.797, 10.766], ["Ru", 0.641, 9.466, 10.809], ["Ru", 2.963, 8.14, 10.788], ["Ru", 0.651, 6.803, 10.804], ["Ru", 2.96, 5.465, 10.782], ["Ru", 0.652, 4.121, 10.807], ["Ru", 2.962, 2.786, 10.793], ["Ru", 0.64, 1.459, 10.816], ["Ru", 2.959, 0.134, 10.77], ["Ru", 0.632, 14.796, 10.799], ["Ru", 2.957, 13.464, 10.768]]}, "run_times": ["r²SCAN relaxation of a bulk crystal, in our DFT code (2 atoms): 13 s on 8 vCPUs (AMD EPYC).", "r²SCAN relaxation of a bulk crystal, in our DFT code (6 atoms): 18 s on 16 vCPUs (AMD EPYC).", "r²SCAN relaxation of the bulk crystals on their common plane lattice, in our DFT code (6 atoms): 39 s on 16 vCPUs (AMD EPYC).", "search for the stack's forms with the learned potentials PET-MAD-XS and PET-MAD, 2 runs (150 atoms): 929 to 2,632 s each on 16 vCPUs (AMD EPYC, Intel Xeon).", "r²SCAN relaxation of the stack, in our DFT code, 6 runs (143 to 150 atoms): 32 to 53 s each on one H200.", "r²SCAN single point of a strained bulk crystal, in our DFT code (2 atoms): 41 s on 16 vCPUs (AMD EPYC).", "r²SCAN single point, in our DFT code, 5 runs (60 to 150 atoms): 42 to 120 s each on one H200.", "r²SCAN relaxation of one of the parted halves, in our DFT code, 3 runs (60 to 90 atoms): 10 to 34 s each on one H200.", "PBEsol relaxation of a bulk crystal, in our DFT code (2 atoms): 8 s on 16 vCPUs (AMD EPYC).", "PBEsol single point, in our DFT code, 3 runs (60 to 150 atoms): 23 to 45 s each on one H200.", "RPBE relaxation of a bulk crystal, in our DFT code (2 atoms): 6 s on 16 vCPUs (AMD EPYC).", "RPBE single point, in our DFT code, 3 runs (60 to 150 atoms): 19 to 56 s each on one H200.", "r²SCAN transmission in our DFT code, 2 runs (282 atoms): 157 to 159 s each on one H200.", "PBEsol transmission in our DFT code (282 atoms): 163 s on one H200.", "LAK transmission in our DFT code (282 atoms): 172 s on one H200."]}